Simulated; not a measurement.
{"formula": "K2CuP3S9", "space_group": "P2_1/c", "property": "band gap", "method": {"name": "HSE06, without phonons or spin–orbit coupling, but for the values that name the coupling", "program": "dft", "known_error": "In our tests on 80 compounds of Cu or Ag, HSE06 missed the measured gap by 0.35 eV on average, and was usually too narrow."}, "notes": ["HSE06's band edges were sought on its k-mesh, at points where the ground state's bands lie at or near their edges, and where its own levels pointed to a narrower gap. So a place that symmetry doesn't fix is usually taken from those bands, and is only rough.", "Coordinates of k are in the reciprocal axes of the conventional cell."], "structure": {"cell": {"a": 6.804, "b": 23.355, "c": 10.649, "beta": 118.96}, "sites": [["K", "4e", -0.0048, 0.0459, 0.2375], ["K", "4e", 0.3064, 0.6946, 0.1284], ["Cu", "4e", 0.2449, 0.607, 0.8121], ["P", "4e", 0.0888, 0.2232, 0.7819], ["P", "4e", 0.2176, 0.0974, 0.6577], ["P", "4e", 0.2448, 0.0999, 0.9938], ["S", "4e", 0.0706, 0.5739, 0.5824], ["S", "4e", 0.0996, 0.57, 0.9486], ["S", "4e", 0.1663, 0.1951, 0.3037], ["S", "4e", 0.2375, 0.7045, 0.8079], ["S", "4e", 0.2412, 0.1884, 0.6641], ["S", "4e", 0.2831, 0.19, 0.9926], ["S", "4e", 0.3938, 0.0666, 0.8723], ["S", "4e", 0.4016, 0.0715, 0.5687], ["S", "4e", 0.4593, 0.0777, 0.193]], "relaxed_in": "r²SCAN+rVV10", "starting_structure": "a calculated one from the Materials Project"}, "values": {"band_gap_eV": 2.96, "gap_type": "indirect", "valence_top_at": "near k = (0.43, 0, −0.43)", "conduction_bottom_at": "near k = (0.26, 0, 0.19)", "least_direct_gap_eV": 3.02, "least_direct_gap_at": "near k = (0.36, 0, 0.02)", "band_gap_with_spin_orbit_eV": 2.95}, "ground_state": {"method": "r²SCAN+rVV10", "program": "dft", "energy_above_hull_meV_per_atom": 0, "band_gap_eV": 2.03, "magnetic_order": "none"}, "notes_on_the_results": {"notes": ["The gap with spin–orbit coupling is HSE06's, less the 0.01 eV that the coupling takes from the gap in r²SCAN on this structure."]}, "run_times": {"this_property": ["HSE06 single point with band energies (60 atoms, 6 k-points, bands at 9 k-points): 1.9 min on 32 vCPUs (AMD EPYC).", "r²SCAN single point, 2 runs (60 atoms): 13 s (10 k-points) and 26 s (30 k-points) on 16 vCPUs.", "r²SCAN single point with band energies, 3 runs (60 atoms, 10 k-points): from 45 s (bands at 55 k-points) to 66 s (bands at 60 k-points) on 16 vCPUs, summing to 2.6 min.", "r²SCAN+SOC single point with band energies (60 atoms, 10 k-points, with a search for the band edges over many further k-points): 76 s on 16 vCPUs (AMD EPYC).", "Together these used 2.2 vCPU-hours.", "Of these, the runs added for a study of the band edges with spin–orbit coupling (methods run: r²SCAN, r²SCAN+SOC) used 73 vCPU-minutes.", "A calculation may also rest on runs that weren't added for it."]}}